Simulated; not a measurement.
{"step": "CH2CCH* → CH2* + CHC*", "face": "HfN(100)", "about": "Part of a network of reactions for the thermal atomic layer deposition of HfN on itself. The slab was cut from the crystal at rev-vdW-DF2's lattice (a = 4.529 Å), and is 6.9 Å thick, with its lowest 50% of atoms held and Hf and N outermost. In rev-vdW-DF2 it had the lowest surface energy of 6 endings with the film's own formula, of 6 low-index faces that aren't polar, each in its smallest cell. In rev-vdW-DF2's tests of this slab with Cl, CO and an adatom, a finer k-mesh than the energies' moved an energy of adsorption by up to 0.02 eV (1.1%), a wider cell (where the site was the same) by 0.01 eV (0.6%), and more held layers by 0.07 eV (3.0%), where the percentages are of those energies' mean size. Its low work function can bring the program's warning of density in the vacuum, but 7.5 Å more vacuum moved the energies of NH₃, NH₂ and Br by at most 0.001 eV (0.1% of their binding). Vibrations are taken on a rigid slab, so by the reduced mass the stretch of a bond to one of its N, other than H's, can be a quarter or more too low.", "method": "Plane-wave PAW DFT in our DFT code. rev-vdW-DF2 made the structures and vibrations, from starts that learned potentials proposed, and r²SCAN+rVV10, optB88-vdW and RPBE are single points on those structures. optB88-vdW is close kin to rev-vdW-DF2, so their agreement shows little, and RPBE has no dispersion, so it binds large fragments too weakly. A star marks what is adsorbed. Each fragment is alone in its cell on a clean face, where a film that grows is crowded and rough. Energies are electronic, with no zero-point energy unless they say so. The slab is Hf40N40, with its lowest 40 atoms held, in a cell of 1.03 nm² by 22.5 Å, with a dipole correction. Its k-mesh is 2×2 shifted for structures and 3×3 for energies, which are extrapolated from a Gaussian smearing of 0.2 eV. Each energy had a search for lower electronic states. rev-vdW-DF2's also tested for a magnet, and the other methods have spin only where it found one. Wavenumbers are with the slab held still, so by the reduced mass the stretch of a bond to one of its atoms is too low, by up to about half where that atom is much the lighter. Reactants and products are each at their lowest found, and apart, from runs that aren't among those timed here. Atoms count as bonded within 1.22 times the sum of their covalent radii plus 0.1 Å, and hollows of different stacking aren't told apart.", "search": "The learned potential PET-MAD began 18 scans and 40 guesses with the bonds half made, and refined the lowest, which it also tried at 24 other places. Another learned potential climbed from 32 copies of the lowest tops. DFT tried 1 of the lowest paths, and a lower one may exist. Moves between sites and conformers are taken to be faster than the step. One calculator jumped between all these structures, which is the likely cause of any warning on its trajectory's energy.", "known_errors": ["Against 15 barriers of small molecules on Ru, Rh, Ir and NiAl, derived from measurements (three are those of functionals that match molecular beams, one of them RPBE), the mean absolute error was 0.41 eV (46% of the mean size) in rev-vdW-DF2, 0.50 (55%) in r²SCAN+rVV10, 0.35 (39%) in optB88-vdW and 0.16 (18%) in RPBE. On average rev-vdW-DF2 put the 7 from the gas 0.56 eV (77%) too low, the 5 splittings on the surface 0.29 eV (31%) too low and the 3 recombinations 0.28 eV (22%) too high. In rev-vdW-DF2, 29 differences between them of over 0.2 eV (0.87 on average) were 58% off, and 86% had the right sign. So rev-vdW-DF2 missed our pass mark (0.2 eV and 25%, with differences under 50% off and 85% right in sign). RPBE met it. Trends between faces are barely tested. No measured case had a halogen, a precursor or a large ligand, or was on Mo or a silicide.", "A random 162 steps were searched again on PET-MAD alone, about three times as hard and from another seed. In rev-vdW-DF2 its top was over 0.1 eV lower (about 14% of a typical barrier) in 24, and that much higher in 11. Only 10 of the lower ones were converged saddles that lead to the products, and those were at most 0.5 eV lower.", "As a test of the program alone, VASP made r²SCAN+rVV10 single points on the same structures for 1099 steps of smaller fragments without spin. Its barriers differed from our DFT code's by a mean 0.004 eV (0.6% of their mean size), and by at most 0.03."], "outcome": "The top is a saddle that was converged on DFT's forces, with a negative curvature along its mode. DFT relaxations from its two sides gave the structures before and after it. Those could stop at 0.05 eV/Å, so either may be a shelf and no true minimum.", "top_above_the_reactants_eV": {"rev-vdW-DF2": 1.35, "r²SCAN+rVV10": 1.14, "optB88-vdW": 1.24, "RPBE": 1.38, "range": "0.24 eV, 19% of their mean size (0.21 eV without RPBE)"}, "reaction_energy_eV": {"rev-vdW-DF2": 0.93, "r²SCAN+rVV10": 0.56, "optB88-vdW": 0.77, "RPBE": 0.87, "range": "0.37 eV, 47% of their mean size (0.37 eV without RPBE)", "signs": "agree"}, "rates": {"about": "By transition-state theory, at kT/h over the highest in free energy of the top and the two sides, with no tunnelling, diffusion or count of equivalent paths. Where two fragments meet, a constant is per site, and is to be multiplied by both coverages. The adsorbate's atoms vibrate harmonically on a rigid slab, with imaginary modes and those under 50 cm⁻¹ raised to that, which understates the entropy of what is loosely bound.", "°C": [200, 300, 400], "forward": {"rev-vdW-DF2_zero_point_change_to_the_top_eV": -0.09, "rev-vdW-DF2_prefactor_over_the_top_at_300_°C_per_s": "2.1e+12", "log10_rate_constant_per_s": {"rev-vdW-DF2": [-1.1, 1.3, 2.9], "r²SCAN+rVV10": [1.1, 3.1, 4.5], "optB88-vdW": [0.0, 2.2, 3.7], "RPBE": [-1.5, 1.0, 2.7], "range": [2.6, 2.1, 1.8], "range_without_RPBE": [2.2, 1.8, 1.6]}}, "backward": {"rev-vdW-DF2_zero_point_change_to_the_top_eV": 0.01, "rev-vdW-DF2_prefactor_over_the_top_at_300_°C_per_s": "4.9e+12", "log10_rate_constant_per_s": {"rev-vdW-DF2": [8.1, 8.9, 9.5], "r²SCAN+rVV10": [6.5, 7.6, 8.3], "optB88-vdW": [7.6, 8.5, 9.1], "RPBE": [7.2, 8.2, 8.9], "range": [1.6, 1.3, 1.2], "range_without_RPBE": [1.6, 1.3, 1.2]}}}, "in_rev-vdW-DF2": {"apart": {"CH2CCH*": "C to 1 Hf (×2)", "CH2*": "C to 2 Hf", "CHC*": "C to 2 Hf; C to 1 Hf"}, "along_the_path": {"before": {"eV_against_the_top_on_the_structures_mesh": -0.97, "parting_C3–C4_Å": 1.45, "bonded": "C to 1 Hf (×2); C to 2 Hf"}, "top": {"eV_against_the_top_on_the_structures_mesh": 0.0, "parting_C3–C4_Å": 2.18, "bonded": "C to 1 Hf; C to 2 Hf (×2)"}, "after": {"eV_against_the_top_on_the_structures_mesh": -0.15, "parting_C3–C4_Å": 2.77, "bonded": "C to 1 Hf; C to 2 Hf (×2)"}}, "at_the_top": {"bonds_to_the_slab_Å": {"C1–Hf(s)": [2.29], "C3–Hf(s)": [2.17, 2.44], "C4–Hf(s)": [2.28, 2.56]}, "own_bonds_Å": {"C1–H2": 1.09, "C1–C3": 1.31, "C4–H5": 1.1, "C4–H6": 1.1}, "bader_charge_e": -1.67, "bader_charges_e": {"C1": -0.49, "H2": 0.06, "C3": -0.55, "C4": -0.67, "H5": 0.0, "H6": -0.03}, "work_function_eV": {"clean": 2.87, "with_it": 3.45}, "d_band_centre_of_the_bonded_atoms_when_clean_eV": 1.44, "largest_move_of_a_slab_atom_Å": 0.35, "wavenumbers_cm-1": "259i 159 197 261 318 394 427 490 516 630 736 776 845 1302 1541 2923 3002 3080", "structure_Å": "C1 0.00 0.00 2.40; H2 0.47 -0.33 3.33; C3 -0.34 1.16 1.90; C4 0.88 2.96 2.02; H5 1.40 2.31 2.73; H6 0.29 3.70 2.59; Hf(s) 0.06 -0.52 0.17; Hf(s) -0.83 2.42 0.20; Hf(s) 2.05 3.44 0.12"}}, "run_times": ["a search for a fragment's poses with the learned potential PET-MAD (86 atoms): 396 s on 16 vCPUs (AMD EPYC).", "a search for a step's saddles with the learned potential PET-MAD (86 atoms): 737 s on 16 vCPUs (AMD EPYC).", "rev-vdW-DF2 search for a saddle and its ends in our DFT code, with the learned potential PET-MAD choosing the steps (86 atoms): 647 s on 16 vCPUs (Intel Xeon).", "rev-vdW-DF2 relaxation of a slab in our DFT code (80 atoms): 41 s on 16 vCPUs (AMD EPYC).", "rev-vdW-DF2 single point on a slab in our DFT code, with a search for lower electronic states, 3 runs (80 to 86 atoms): 29 to 1,634 s each on 16 vCPUs (AMD EPYC, Intel Xeon).", "r²SCAN+rVV10 single point on a slab in our DFT code, with a search for lower electronic states, 2 runs (80 to 86 atoms): 358 to 399 s each on 16 vCPUs (Intel Xeon).", "optB88-vdW single point on a slab in our DFT code, with a search for lower electronic states, 2 runs (80 to 86 atoms): 164 to 243 s each on 16 vCPUs (Intel Xeon).", "RPBE single point on a slab in our DFT code, with a search for lower electronic states, 2 runs (80 to 86 atoms): 51 to 108 s each on 16 vCPUs (AMD EPYC, Intel Xeon).", "searches for saddles and their ends with a learned potential, and not DFT (86 atoms): 12 s on one shared H100.", "rev-vdW-DF2 force constants of an adsorbate by finite differences in our DFT code (86 atoms): 726 s on 16 vCPUs (AMD EPYC)."]}